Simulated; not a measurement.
{"formula": "Cu2AuGaS4", "space_group": "I-42m", "property": "relaxed structure and formation energy", "method": {"name": "r²SCAN", "program": "dft", "known_error": "On compounds other than oxides and halides in our tests, it missed measured formation enthalpies by 0.06 eV per atom and volumes by 1.6% on average. Its competing phases and elements may have used any of our builds. Put on one zero, their energies agreed within 0.13 meV per atom in nine of ten, but about one magnetic run in fifty ended in another state."}, "notes": ["A learned potential took the relaxation's first steps, and DFT finished it. No distortion of lower symmetry was looked for, except any that an order of spins or orbitals brings, so the crystal may be unstable against one.", "The values with spin–orbit coupling rest on a further run, with no atom moved. All the others leave it out.", "The hull is built from a list of measured and predicted phases of these elements, in the same method. Most of those were relaxed by a learned potential and then loosely by DFT, which in a few left the potential's cell as it was.", "In our tests the cohesive energies of 22 transition metals missed by 0.4 eV per atom on average, and a compound carries its elements' errors in proportion.", "The states at the Fermi level are averaged over about 0.1 eV.", "The formation energy is relative to fcc Cu, fcc Au, α-Ga and orthorhombic S₈.", "Our list of phases has no other structure of this formula, so none was compared."], "values": {"formation_energy_eV_per_atom": -0.376, "energy_above_hull_meV_per_atom": 94, "cohesive_energy_eV_per_atom": 3.61, "band_gap_eV": 0.0, "states_at_fermi_level_per_eV_per_atom": 0.75, "unenhanced_sommerfeld_coefficient_mJ_per_K2_per_mol_of_atoms": 1.76, "density_g_per_cm3": 5.67, "volume_Å3_per_atom": 19.1, "magnetic_order": "none", "formation_energy_with_spin_orbit_eV_per_atom": -0.379, "band_gap_with_spin_orbit_eV": 0.0, "states_at_fermi_level_with_spin_orbit_per_eV_per_atom": 0.73, "dimensions_of_bonding": 3, "is_polar": false, "nearest_neighbours_Å": {"Cu–S": 2.27, "Ga–S": 2.29, "Au–S": 2.44}, "neighbours": {"Cu": "4 S at 2.27 Å [CuS₄ tetrahedron, angles 107 to 115°]", "Au": "4 S at 2.44 Å [AuS₄ tetrahedron]", "Ga": "4 S at 2.29 Å [GaS₄ tetrahedron, angles 105 to 112°]", "S": "2 Cu at 2.27 Å, 1 Ga at 2.29 Å and 1 Au at 2.44 Å"}, "shortest_distances_of_other_pairs_Å": {"Cu–Au": 3.76, "Cu–Ga": 3.76, "Cu–Cu": 3.82, "Au–Ga": 3.82}, "lowest_mixture_of_other_formulas": [{"formula": "Cu2GaS3", "space_group": "Cc", "share_of_atoms": 0.75, "formation_energy_eV_per_atom": -0.585, "structure_is_from": "Alexandria"}, {"formula": "AuS", "space_group": "C2/m", "share_of_atoms": 0.25, "formation_energy_eV_per_atom": -0.126, "structure_is_from": "our own calculations"}], "energy_above_that_mixture_meV_per_atom": 94}, "structure": {"cell": {"a": 5.402, "c": 10.474}, "sites": [["Cu", "4d", 0, 0.5, 0.25], ["Au", "2a", 0, 0, 0], ["Ga", "2b", 0, 0, 0.5], ["S", "8i", 0.2374, 0.2374, 0.367]], "relaxed_in": "r²SCAN", "before_relaxation": {"source": "a calculated one from the Alexandria database", "space_group": "I-42m", "cell": {"a": 5.451, "c": 10.594}, "sites": [["Cu", "4d", 0, 0.5, 0.25], ["Au", "2a", 0, 0, 0], ["Ga", "2b", 0, 0, 0.5], ["S", "8i", 0.2377, 0.2377, 0.3667]]}}, "notes_on_the_results": {"notes": ["Through its 4 S, Cu shares corners with 4 Cu (Cu–S–Cu 114°), 4 Au and 4 Ga. Through its 4 S, Au shares corners with 8 Cu and 4 Ga. Through its 4 S, Ga shares corners with 8 Cu and 4 Au.", "No lower state came from starting with parallel or opposed spins. The first, coarse run had moments, which died in the relaxation."]}, "run_times": {"relaxation_and_ground_state": ["The learned potential PET-MAD, first guess at the structure, which DFT may not use (8 atoms): 17 s on 4 vCPUs (AMD EPYC).", "r²SCAN single point, 10 runs: from 13 s (8 atoms, 200 k-points, light settings) to 63 s (16 atoms, 100 k-points, spin-polarised, light settings) on 4 vCPUs (Intel Xeon), summing to 5.1 min.", "r²SCAN single point, 2 runs (16 atoms, 128 k-points, spin-polarised, light settings): 29 to 45 s each on 16 vCPUs (Intel Xeon).", "r²SCAN relaxation, 2 runs (8 atoms, 245 k-points, spin-polarised, 4 steps): 24 to 25 s each on 16 vCPUs (Intel Xeon).", "r²SCAN single point with band energies (8 atoms, 288 k-points, bands at 153 k-points): 58 s on 4 vCPUs (Intel Xeon).", "r²SCAN single point with density of states (8 atoms, 147 k-points, 1,176-point k-mesh for the density of states): 23 s on 4 vCPUs (Intel Xeon).", "r²SCAN+SOC single point with density of states (8 atoms, 147 k-points, 1,176-point k-mesh for the density of states): 50 s on 16 vCPUs (Intel Xeon).", "Together these used 73 vCPU-minutes."]}}